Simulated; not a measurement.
{"material": "amorphous Hf₀.₇Sn₀.₃O₁.₇₁N₀.₁₉ on 4H-SiC", "family": "amorphous insulators on GaN and silicon carbide", "design": {"channel": "4H-SiC", "host": "Hf", "guest": "Sn", "share": 0.3, "nitrogen": 0.1}, "what": "one cell of amorphous Hf₀.₇Sn₀.₃O₁.₇₁N₀.₁₉", "formula": "Hf25Sn11N6O63", "method": "Quenched from the melt with the learned potential PET-MAD, which also gave the vibrations, and relaxed with its cell in r²SCAN (our DFT code). The gap with vibrations is from one snapshot, so its difference from the gap at rest is noisy. A gap is at Γ. It passes over one filled level for every 20 anions, and up to as many empty ones that are spread over fewer than ten atoms. The optical permittivity is from r²SCAN in VASP.", "check_against_measurements": {"summary": "Barriers for holes were compared with 18 photoemission values from three groups, mostly of simple oxides on GaN. A change of insulator within one group's values was 0.63 eV off, against 1.03 eV for predicting no change, but among the metal oxides alone it was hardly better than predicting no change. Barriers for electrons failed the same check (1.6 eV off, no better than no change), and oxynitrides, the interface's own dipole and the other properties are unchecked.", "properties": {"barrier for holes": {"bar": "missed, with an error in a change of 0.63 eV, where 0.5 was allowed and predicting no change gives 1.03", "least_change_taken_as_resolved": "0.65 eV"}}, "failed": {"barrier for electrons": "an error in a change of 1.63 eV, against a bar of 0.50 and 1.60 for predicting no change"}}, "known_limit": "Against 12 measured cases on GaN and SiC, ten of this method's conduction edges were within about 0.8 eV, as often high as low. MgO's was about 3 eV too low, and that of an oxide of Al and Ti 1.5 eV too high. So a change in the barrier for electrons between insulators was no better than predicting none.", "caveats": ["By our own rule, a cell is partly crystallised if its cations' strongest Bragg peak is over half a perfect crystal's. Glassy ones have 0.15 to 0.4 of it, and some lie between.", "The hybrid's gaps of these glasses can miss those of real films by about 2 eV either way. Silica's is 9.9 eV against a measured 8.9 (Afanas'ev and Stesmans, 2000), and MgO's barriers on GaN are 2.3 eV for holes and 0.1 for electrons, against a measured 1.2 and 2.8 (Supardan and colleagues, 2019)."], "quench_ps": 13.8, "partly_crystallised": false, "density_g_cm3": 7.966, "optical_permittivity_zz": 4.192, "gap_ev": {"r2scan": 3.103, "hse06": 4.069, "dielectric_dependent_pbe0": 4.71, "dielectric_dependent_pbe0_with_vibrations": 4.605}, "cations": {"Hf": {"anions_around": 6.28, "median_bond_angstrom": 2.119}, "Sn": {"anions_around": 5.364, "median_bond_angstrom": 2.08}}, "largest_force_left_ev_angstrom": 0.027, "structure_from_learned_potential": {"lattice_angstrom": [[11.258, 0.0, 0.0], [0.0, 11.258, 0.0], [0.0, 0.0, 11.258]], "sites_fractional": [["Hf", 0.0201, 0.0988, 0.9663], ["O", 0.0577, 0.1383, 0.537], ["O", 0.9119, 0.9795, 0.0761], ["Hf", 0.3548, 0.9088, 0.2333], ["O", 0.6805, 0.3568, 0.483], ["O", 0.347, 0.9504, 0.8534], ["O", 0.8895, 0.2144, 0.9163], ["Sn", 0.2045, 0.8184, 0.8837], ["O", 0.4789, 0.497, 0.9354], ["O", 0.0733, 0.916, 0.5264], ["O", 0.6777, 0.0987, 0.4445], ["O", 0.3733, 0.5318, 0.4269], ["O", 0.9254, 0.7324, 0.1918], ["O", 0.2685, 0.0573, 0.6372], ["Sn", 0.8258, 0.3095, 0.0603], ["Hf", 0.5161, 0.4158, 0.426], ["Sn", 0.9128, 0.5395, 0.6325], ["O", 0.4102, 0.4279, 0.7317], ["Hf", 0.531, 0.6668, 0.1907], ["Hf", 0.5649, 0.103, 0.1227], ["O", 0.0585, 0.7428, 0.9669], ["Hf", 0.435, 0.3899, 0.1372], ["Hf", 0.4897, 0.8589, 0.9597], ["O", 0.4544, 0.7763, 0.3313], ["O", 0.9375, 0.6635, 0.7698], ["O", 0.5107, 0.0119, 0.2719], ["O", 0.1756, 0.1739, 0.0556], ["Hf", 0.9496, 0.552, 0.1849], ["N", 0.3142, 0.7706, 0.633], ["O", 0.2677, 0.3958, 0.0434], ["O", 0.7292, 0.1806, 0.1487], ["O", 0.5165, 0.6267, 0.5995], ["Hf", 0.8228, 0.3733, 0.3838], ["Hf", 0.7465, 0.6665, 0.3864], ["O", 0.5883, 0.5088, 0.1256], ["Sn", 0.2348, 0.5442, 0.306], ["O", 0.8239, 0.7988, 0.9551], ["N", 0.9081, 0.4335, 0.7759], ["O", 0.0084, 0.419, 0.0589], ["Sn", 0.4029, 0.706, 0.4854], ["Hf", 0.9124, 0.8336, 0.8163], ["O", 0.3709, 0.2163, 0.8193], ["Hf", 0.6535, 0.7545, 0.65], ["Hf", 0.1385, 0.3152, 0.1592], ["Sn", 0.6223, 0.9434, 0.3943], ["Sn", 0.4084, 0.932, 0.6719], ["O", 0.2882, 0.3741, 0.2584], ["Hf", 0.5047, 0.3313, 0.8688], ["N", 0.6221, 0.968, 0.0195], ["O", 0.2207, 0.6969, 0.4062], ["Sn", 0.7939, 0.2967, 0.7866], ["Hf", 0.0818, 0.3008, 0.4571], ["Hf", 0.1447, 0.759, 0.5615], ["Hf", 0.8723, 0.0911, 0.2389], ["O", 0.5233, 0.8676, 0.54], ["O", 0.1356, 0.5945, 0.1569], ["O", 0.1981, 0.8421, 0.1947], ["O", 0.7817, 0.8519, 0.7083], ["O", 0.521, 0.3301, 0.2796], ["O", 0.4724, 0.2761, 0.5289], ["O", 0.0745, 0.4319, 0.3104], ["O", 0.219, 0.3175, 0.5603], ["O", 0.9387, 0.3946, 0.5196], ["N", 0.4675, 0.2361, 0.0332], ["O", 0.9595, 0.01, 0.8121], ["O", 0.5288, 0.8261, 0.7751], ["O", 0.7466, 0.9642, 0.2539], ["O", 0.3883, 0.0086, 0.0752], ["Sn", 0.6344, 0.1887, 0.5857], ["O", 0.8999, 0.2193, 0.3629], ["O", 0.1071, 0.8514, 0.7373], ["O", 0.8233, 0.4102, 0.2066], ["O", 0.3683, 0.5722, 0.1725], ["O", 0.009, 0.9773, 0.2784], ["O", 0.7229, 0.8187, 0.4729], ["O", 0.6276, 0.6144, 0.7976], ["O", 0.1429, 0.9544, 0.9874], ["O", 0.138, 0.1986, 0.3177], ["O", 0.4276, 0.7921, 0.1139], ["O", 0.4938, 0.0884, 0.6525], ["O", 0.2876, 0.9804, 0.3826], ["O", 0.6016, 0.5723, 0.3627], ["O", 0.1515, 0.5329, 0.8765], ["Hf", 0.4471, 0.5946, 0.7702], ["Hf", 0.9829, 0.5443, 0.9004], ["O", 0.6117, 0.7234, 0.025], ["O", 0.0531, 0.6155, 0.5663], ["O", 0.9682, 0.2036, 0.1273], ["N", 0.6986, 0.3677, 0.9367], ["Hf", 0.7447, 0.8567, 0.0959], ["O", 0.8434, 0.5685, 0.0269], ["Hf", 0.0902, 0.0381, 0.6854], ["Hf", 0.3048, 0.1136, 0.9507], ["Sn", 0.125, 0.033, 0.3974], ["Hf", 0.0421, 0.8487, 0.1259], ["N", 0.3394, 0.6985, 0.906], ["O", 0.1487, 0.1303, 0.8306], ["O", 0.7983, 0.1809, 0.6562], ["O", 0.8775, 0.5558, 0.3557], ["Hf", 0.3468, 0.2282, 0.6425], ["O", 0.7668, 0.6196, 0.5685], ["O", 0.6132, 0.2919, 0.7336], ["Sn", 0.2554, 0.5717, 0.0134], ["Hf", 0.67, 0.5526, 0.9658], ["O", 0.6865, 0.7483, 0.2365]]}, "structure_after_r2scan": {"lattice_angstrom": [[11.264, -0.03, -0.024], [-0.03, 11.27, 0.204], [-0.024, 0.204, 11.267]], "sites_fractional": [["Hf", 0.0189, 0.1, 0.9575], ["O", 0.0575, 0.1279, 0.5313], ["O", 0.9144, 0.982, 0.0793], ["Hf", 0.3598, 0.9148, 0.241], ["O", 0.6665, 0.3444, 0.4613], ["O", 0.3564, 0.9586, 0.8626], ["O", 0.8797, 0.2093, 0.9172], ["Sn", 0.2103, 0.8333, 0.8936], ["O", 0.4738, 0.4988, 0.9424], ["O", 0.0793, 0.9061, 0.5243], ["O", 0.6862, 0.096, 0.452], ["O", 0.3703, 0.5231, 0.4405], ["O", 0.9212, 0.7393, 0.1814], ["O", 0.2678, 0.0393, 0.6349], ["Sn", 0.8169, 0.3038, 0.0587], ["Hf", 0.4925, 0.3904, 0.3905], ["Sn", 0.9157, 0.5328, 0.6311], ["O", 0.4059, 0.458, 0.7323], ["Hf", 0.5267, 0.6716, 0.1902], ["Hf", 0.552, 0.121, 0.1326], ["O", 0.0591, 0.7613, 0.9698], ["Hf", 0.4399, 0.3929, 0.1208], ["Hf", 0.5025, 0.864, 0.9616], ["O", 0.4584, 0.7737, 0.3365], ["O", 0.9326, 0.6512, 0.7772], ["O", 0.5179, 0.0126, 0.2806], ["O", 0.1693, 0.1918, 0.0334], ["Hf", 0.9428, 0.5609, 0.1779], ["N", 0.3261, 0.7585, 0.6409], ["O", 0.2572, 0.4065, 0.0701], ["O", 0.7315, 0.1725, 0.1499], ["O", 0.5285, 0.6369, 0.6009], ["Hf", 0.816, 0.3671, 0.3771], ["Hf", 0.728, 0.6488, 0.3933], ["O", 0.587, 0.5125, 0.1282], ["Sn", 0.2416, 0.5419, 0.3089], ["O", 0.8113, 0.81, 0.9533], ["N", 0.9192, 0.4142, 0.7673], ["O", 0.0068, 0.422, 0.0617], ["Sn", 0.4045, 0.6928, 0.4873], ["Hf", 0.9176, 0.8215, 0.8249], ["O", 0.3603, 0.2302, 0.8038], ["Hf", 0.6624, 0.757, 0.651], ["Hf", 0.1242, 0.3074, 0.1562], ["Sn", 0.6311, 0.9438, 0.4005], ["Sn", 0.4152, 0.9265, 0.6717], ["O", 0.3398, 0.3827, 0.2813], ["Hf", 0.4929, 0.3466, 0.8488], ["N", 0.6171, 0.9761, 0.0369], ["O", 0.2252, 0.6928, 0.4134], ["Sn", 0.7849, 0.296, 0.7853], ["Hf", 0.076, 0.2956, 0.4539], ["Hf", 0.1525, 0.7528, 0.5689], ["Hf", 0.8755, 0.0883, 0.2412], ["O", 0.5351, 0.8776, 0.5472], ["O", 0.1294, 0.6056, 0.1641], ["O", 0.202, 0.8475, 0.2075], ["O", 0.8001, 0.8456, 0.6998], ["O", 0.5342, 0.2921, 0.2428], ["O", 0.4612, 0.2665, 0.5175], ["O", 0.0941, 0.4263, 0.3092], ["O", 0.213, 0.3089, 0.5561], ["O", 0.9353, 0.3947, 0.5096], ["N", 0.4555, 0.2432, 0.0136], ["O", 0.9615, 0.0007, 0.8155], ["O", 0.5338, 0.8259, 0.7779], ["O", 0.7584, 0.9567, 0.2661], ["O", 0.3771, 0.0381, 0.1002], ["Sn", 0.6289, 0.1918, 0.5816], ["O", 0.9056, 0.2201, 0.3583], ["O", 0.1157, 0.8475, 0.7399], ["O", 0.8235, 0.4066, 0.2], ["O", 0.3637, 0.5827, 0.1721], ["O", 0.0154, 0.9788, 0.2792], ["O", 0.7195, 0.8046, 0.4708], ["O", 0.6277, 0.6195, 0.8029], ["O", 0.1511, 0.9667, 0.9963], ["O", 0.1432, 0.198, 0.313], ["O", 0.4289, 0.8077, 0.1153], ["O", 0.4928, 0.0891, 0.6581], ["O", 0.2964, 0.9861, 0.3901], ["O", 0.5839, 0.5562, 0.3558], ["O", 0.1482, 0.5381, 0.8826], ["Hf", 0.4431, 0.6191, 0.772], ["Hf", 0.9794, 0.5214, 0.8972], ["O", 0.6099, 0.7261, 0.0265], ["O", 0.0568, 0.6125, 0.5725], ["O", 0.9686, 0.2043, 0.1238], ["N", 0.6981, 0.373, 0.9328], ["Hf", 0.749, 0.8617, 0.1038], ["O", 0.8449, 0.5731, 0.0191], ["Hf", 0.0861, 0.0276, 0.6839], ["Hf", 0.3077, 0.1241, 0.9504], ["Sn", 0.1318, 0.0289, 0.3976], ["Hf", 0.0482, 0.8546, 0.1318], ["N", 0.3362, 0.706, 0.9136], ["O", 0.1472, 0.1257, 0.8178], ["O", 0.7893, 0.1805, 0.6597], ["O", 0.8654, 0.5538, 0.3453], ["Hf", 0.3368, 0.2075, 0.6326], ["O", 0.7679, 0.6084, 0.5723], ["O", 0.6084, 0.3048, 0.7219], ["Sn", 0.2458, 0.5817, 0.0208], ["Hf", 0.6673, 0.5566, 0.9683], ["O", 0.6875, 0.7404, 0.2391]]}, "run_times": ["r²SCAN and HSE06 on the channel's crystal in our DFT code (8 atoms): 8 s on 16 vCPUs (Intel Xeon).", "melt, quench and vibrations of the glass with PET-MAD, 6 runs (105 atoms): 1,561 to 1,660 s each on 4 vCPUs (AMD EPYC).", "r²SCAN relaxation of the glass in our DFT code, 6 runs (105 atoms): 185 to 897 s each on 16 vCPUs (AMD EPYC).", "levels of the glass in our DFT code, once with HSE06 and twice with dielectric-dependent PBE0, 6 runs (105 atoms): 459 to 906 s each on 16 vCPUs (AMD EPYC, Intel Xeon).", "melt and quench of the insulator on the channel with PET-MAD, 10 runs (275 atoms): 801 to 3,476 s each on 16 vCPUs (AMD EPYC, Intel Xeon).", "r²SCAN relaxation of the stack in our DFT code, 10 runs (371 atoms): 327 to 1,186 s each on 16 vCPUs (AMD EPYC, Intel Xeon)."]}